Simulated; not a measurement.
{"formula": "ZrW2Fe9", "space_group": "R-3m", "property": "magnetocrystalline anisotropy and orbital moments", "method": {"name": "r²SCAN with spin–orbit coupling, in the projected form, by second variation, summed by tetrahedra, without the spins' canting", "program": "dft", "known_error": "On 20 ferromagnetic metals in our tests, given their measured structures and orders, it had the measured easy direction for 16 and the anisotropy constant within a factor of two for 10, but another order can reverse its sign. r²SCAN has no unique form for spins that can tilt. On 60 random magnets with small cells, in the DFT code but with smearing, older PAW data and coarser k-meshes, the spin–orbit part in its multicollinear form, which we trust less, differed from the projected form's by a median of 21%, and had the other sign for 6."}, "notes": ["With so heavy an element, second variation can be a third off a self-consistent result.", "The anisotropy is for 0 K, and includes the dipolar energy. We haven't tested the orbital moments against measurements.", "An element's sites are numbered as they come in the structure.", "The remaining notes are on the crystal's structure and ground state.", "r²SCAN puts the magnetic metals Cr, Fe and Co too low in energy beside many of their compounds, so one that has been made can seem unstable, most of all where that element is among its competing phases.", "r²SCAN can give a metal moments that are too large, or that the real one lacks, and can choose the wrong order."], "structure": {"cell": {"a": 4.823, "c": 23.607}, "sites": [["Zr", "3a", 0, 0, 0], ["W", "6c", 0, 0, 0.148], ["Fe", "3b", 0, 0, 0.5], ["Fe", "6c", 0, 0, 0.3331], ["Fe", "18h", 0.1654, 0.8346, 0.2479]], "relaxed_in": "r²SCAN", "starting_structure": "a calculated one from the Alexandria database"}, "values": {"anisotropy_constant_MJ_per_m3": -4.99, "anisotropy_energy_meV_per_magnetic_atom": -0.55, "easy_plane_at_right_angles_to": "c", "direction_is_clear_of_the_k_point_error": true, "field_that_turns_it_out_of_the_plane_T": 8.3, "spin_magnetisation_T": 1.52, "orbital_moments_μB": {"spins along c": {"Zr": -0.019, "W": 0.049, "Fe1": 0.112, "Fe2": 0.049, "Fe3": 0.05}, "spins along a": {"Zr": -0.026, "W": 0.061, "Fe1": 0.061, "Fe2": 0.046, "Fe3": 0.068}}}, "ground_state": {"method": "r²SCAN", "program": "dft", "energy_above_hull_meV_per_atom": 131, "magnetic_order": "ferromagnetic"}, "notes_on_the_results": {"notes": ["Spin–orbit coupling is added to the collinear state by second variation. In r²SCAN the spin moments within atomic spheres are Zr −0.46, W −0.13, Fe1 2.41, Fe2 2.62, Fe3 2.56 μB. The magnetic atoms are taken to be those of Fe1, Fe2 and Fe3.", "The spins lie in the plane at right angles to c. Along c they cost 0.55 meV per magnetic atom more, so K = −4.99 MJ/m³, to within about 0.09 from the k-points and how they are summed.", "In meV per magnetic atom, the energy along a less that along c is made of −0.55 from spin–orbit coupling in second variation with smearing, −0.02 from removing the smearing and +0.02 from the dipolar fields between the atoms (without a sample's shape). Half the change in each element's spin–orbit energy is Zr +0.04, W −0.48, Fe −0.11. That splits what two elements cause together equally between them, and would add up to the first part if second order were exact.", "Orbital moments are means over a site's atoms, projected on orthogonalised (Löwdin) atomic orbitals, in second variation, and positive where parallel to the atom's spin.", "As a magnet it has no easy axis, and so no magnetic hardness.", "The dipolar part is summed over the spin density of the run without spin–orbit coupling. It leaves out each atom's field on itself, taking an atom to be all the points that lie nearest to it.", "In its projected form, r²SCAN sees the spin density only along the direction that is being tested, so a tilt of the spins away from that direction has no exchange field. Symmetry lets the spins cant when they lie along some of these directions. The projected form leaves out the energy of that canting, which can exceed the whole anisotropy, and reverse its sign.", "The finest k-mesh has 2,048 points. The directions' energies are summed on it by tetrahedra, which have no smearing but converge more slowly with the k-mesh. The density, the spin and orbital moments and the elements' shares have a Gaussian smearing of 0.1 eV. The PAW data and the cutoff, of 561 eV, are the defaults of the DFT code."]}, "run_times": {"this_property": ["r²SCAN single point (12 atoms, 256 k-points, spin-polarised): 20 s on 4 vCPUs (Intel Xeon).", "NumPy and SciPy, dipolar sum over the spin density: 6 s on 4 vCPUs (Intel Xeon).", "r²SCAN single point with force-theorem magnetic anisotropy, continued from the converged state (12 atoms, 256 k-points, 2,048-point k-mesh for the non-self-consistent bands, spin-polarised): 3.9 min on 4 vCPUs (Intel Xeon).", "Together these used 17 vCPU-minutes."]}}